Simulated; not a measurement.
{"formula": "NbN", "space_group": "P6_3/mmc", "property": "orbital make-up of the electronic states", "method": {"name": "r²SCAN, with Löwdin's projections of the states", "program": "our DFT code", "known_error": "In our tests on 61 crystals, our DFT code and VASP agreed within 0.05 eV on a centre and 1 point on a share nine times in ten, but another choice of orbitals often changes a share by 10 to 60% of itself, and typically moves a centre by 0.1 eV, or by 0.3 for an early metal's d and 0.7 for a metal's p."}, "notes": ["Our DFT code projects the states on free atoms' orbitals, made orthogonal by Löwdin's method, and our own script averages over energy, so counts and shares are approximate.", "A shell's centre is the mean energy of the middle 80% of its filled states, over all its element's atoms, and its marks are the means around their 10% and 90% points. Its count includes its share of the bonds, so a formally empty shell has one too.", "What a shell has below the lowest energy that is counted, as in the 2s bands of N, O and F, is left out, so its count can be short.", "Energies are from the Fermi level, and states are counted down to −12 eV. A shell may have gaps between its marks, so its centre is a mean and needn't be a level. Weight in a distant band can pull a mark far out, and the centre too.", "Densities of states are of both spins, and are converged to about 5%, except beside narrow peaks and in dips. Those at the Fermi level are averaged over about 0.1 eV, so beside a steep edge they take in its tail.", "The rest of the states lies in shells that aren't named, such as most elements' outer s, or in no orbital, as between the atoms. Most metals' empty p shells aren't projected on, so their neighbours' counts and shares take in part of that weight."], "caution": "The crystal's structure or ground state is in some doubt; see the notes after the results.", "structure": {"cell": {"a": 3.047, "c": 10.811}, "sites": [["Nb", "4f", "1/3", "2/3", 0.6203], ["N", "2a", 0, 0, 0], ["N", "2c", "1/3", "2/3", 0.25]], "relaxed_in": "r²SCAN", "starting_structure": "a calculated one from the Materials Project"}, "values": {"filled_shells": {"Nb 4d": {"electrons_per_atom": 3.5, "centre_eV": -4.13, "lower_mark_eV": -7.5, "upper_mark_eV": -0.5}, "N 2p": {"electrons_per_atom": 4.1, "centre_eV": -5.98, "lower_mark_eV": -7.7, "upper_mark_eV": -3.5}}, "states_at_the_fermi_level_per_eV_per_atom": 0.65, "mean_states_per_eV_per_atom_in_ranges_from_the_fermi_level": {"−1.5 to 0 eV": 0.37, "−0.3 to 0 eV": 0.5, "0 to 0.3 eV": 0.68, "0 to 1.5 eV": 0.55}, "shares_at_the_fermi_level_percent": {"Nb 4d": 81, "N 2p": 16, "the rest": 3}, "states_at_the_fermi_level_per_eV_per_atom_of_its_element": {"Nb 4d": 1.05, "N 2p": 0.21}}, "ground_state": {"method": "r²SCAN", "program": "our DFT code", "energy_above_hull_meV_per_atom": 246, "magnetic_order": "none"}, "notes_on_the_results": {"notes": ["Within 1.5 eV of the Fermi level the density of states, per eV and atom and averaged over about 0.1 eV, is highest (0.67) at +0.25 eV. Within 1.5 eV of the Fermi level it is lowest (0.15) at the lower end of that range.", "The remaining notes are on the crystal's structure and ground state.", "The crystal lies 246 meV per atom above another structure of this formula, one built by analogy with a form of TaN, in space group P-62m.", "Another structure of this formula, one from the Materials Project in space group P-6m2, lies 240 meV per atom below the crystal."]}, "run_times": {"this_property": ["Our DFT code, r²SCAN single point with density of states (8 atoms, 676 k-points, 3,750-point k-mesh for the density of states): 48 s on 4 vCPUs (Intel Xeon)."]}}